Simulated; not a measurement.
{"formula": "CsGaS3", "space_group": "P2_1/c", "property": "electric field gradients and quadrupole couplings", "method": {"name": "r²SCAN+rVV10", "program": "dft", "known_error": "In our tests on 74 crystals, 83 quadrupole couplings of various elements lay typically 10% from the measured ones, and within 25% four times in five, though small ones can be far off."}, "notes": ["The gradients are for atoms at rest. Vzz is the tensor's principal value of largest size. A coupling is the size of eQVzz/h, for the isotope's tabulated quadrupole moment Q (Stone, IAEA, INDC(NDS)-0833, 2021). A site's number counts its element's sites in the structure's order.", "The remaining notes are on the crystal's structure and ground state.", "The gap in r²SCAN+rVV10 is typically 20 to 30% too narrow, by our tests."], "caution": "Some of these results are doubtful; see the notes after them.", "structure": {"cell": {"a": 7.489, "b": 12.443, "c": 6.373, "beta": 107.95}, "sites": [["Cs", "4e", 0.2444, 0.0829, 0.2112], ["Ga", "4e", 0.3136, 0.7278, 0.3623], ["S", "4e", 0.0554, 0.6733, 0.8678], ["S", "4e", 0.1977, 0.5818, 0.1453], ["S", "4e", 0.4882, 0.6724, 0.6992]], "relaxed_in": "r²SCAN+rVV10", "starting_structure": "a calculated one from the Materials Project"}, "values": {"sites": {"Cs": {"Vzz_1e21_V_per_m2": -4.61, "asymmetry": 0.77, "isotope": "133Cs", "quadrupole_coupling_size_MHz": 0.383, "highest_NQR_line_MHz": 0.077}, "Ga": {"Vzz_1e21_V_per_m2": 2.02, "asymmetry": 0.8, "Vzz_axis": "at 81° to its shortest bond (to S)", "isotope": "69Ga", "quadrupole_coupling_size_MHz": 8.37, "highest_NQR_line_MHz": 4.61}, "S1": {"Vzz_1e21_V_per_m2": 24.7, "asymmetry": 0.68, "isotope": "33S", "quadrupole_coupling_size_MHz": 41.4, "highest_NQR_line_MHz": 22.2}, "S2": {"Vzz_1e21_V_per_m2": 24.8, "asymmetry": 0.62, "isotope": "33S", "quadrupole_coupling_size_MHz": 41.6, "highest_NQR_line_MHz": 22.1}, "S3": {"Vzz_1e21_V_per_m2": -11.6, "asymmetry": 0.21, "isotope": "33S", "quadrupole_coupling_size_MHz": 19.4, "highest_NQR_line_MHz": 9.79}}}, "ground_state": {"method": "r²SCAN+rVV10", "program": "dft", "energy_above_hull_meV_per_atom": 13, "magnetic_order": "none"}, "notes_on_the_results": {"notes": ["By Löwdin's projections, Ga's p orbital along the axis of Vzz holds 0.55 electrons, and the two across it 0.58 each on average. These counts move charge from anions to cations, so they compare only between sites with like neighbours, and to about 0.03 electron. In our tests an imbalance of under 0.2 electron followed the gradient poorly.", "Where the asymmetry is near 1, Vzz's sign and axis say little."]}, "run_times": {"this_property": ["r²SCAN+rVV10 single point with electric field gradients (20 atoms, 90 k-points): 15 s on 16 vCPUs (AMD EPYC).", "r²SCAN+rVV10 single point (20 atoms, 90 k-points): 18 s on 16 vCPUs (AMD EPYC).", "Together these used 8.8 vCPU-minutes."]}}